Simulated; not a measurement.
{"series": "Ions by the loss of Cp from MCp2Me2, in the gas", "what_changes": "the central atom, M", "about": "These values are gathered from the members' own records, and the series may have further members that aren't given here. A pair of members is compared in the methods that have both. The methods disagree on it if two put it in opposite orders, each by more than any stated margin, and it's otherwise too close to tell if one is within that margin. Signs are counted likewise. A percentage is null where the mean size is within the margin. Agreement between methods doesn't show that they're right.", "quantities": [{"quantity": "the threshold at 0 K of dissociative attachment, with the electron on what is lost, in eV", "methods_and_checks": ["A threshold is the least energy that an electron has to bring for the parts at rest, with no barrier or resonance calculated, and a negative one means that the step gives out energy. Single points in PySCF, in a triple-zeta basis with diffuse functions (quadruple zeta for CCSD(T)), on ωB97X-D3(BJ) structures, with a shared spin–orbit shift and, unless the value is vertical, zero-point energy. A member may never have been made. Each ion has the lowest form that any start reached. Other isomers weren't searched for, and may lie lower. Thresholds of attachment aren't checked against measurements."], "members": [{"member": "e⁻ + TiCp2Me2 → TiCpMe2 + Cp⁻", "ωB97M-V": 1.28, "PBE0-D3(BJ)": 1.35, "r²SCAN-D4": 1.5, "B2GP-PLYP-D3(BJ)": 1.77}, {"member": "e⁻ + ZrCp2Me2 → ZrCpMe2 + Cp⁻", "ωB97M-V": 2.57, "PBE0-D3(BJ)": 2.49, "r²SCAN-D4": 2.43, "B2GP-PLYP-D3(BJ)": 2.72}, {"member": "e⁻ + HfCp2Me2 → HfCpMe2 + Cp⁻", "ωB97M-V": 2.75, "PBE0-D3(BJ)": 2.63, "r²SCAN-D4": 2.57, "B2GP-PLYP-D3(BJ)": 2.85}, {"member": "e⁻ + MoCp2Me2 → MoCpMe2 + Cp⁻", "note": "The doublet of MoCpMe2 lies too close to its quartet to be sure of its spin. ", "ωB97M-V": 1.86, "PBE0-D3(BJ)": 1.79, "r²SCAN-D4": 1.75, "B2GP-PLYP-D3(BJ)": 2.37}], "agreement": {"margin": 0.05, "all methods": {"on_each_member's_sign": {"agree": 4, "disagree": 0}, "on_each_pair's_order": {"agree": 6, "disagree": 0}}, "PBE0-D3(BJ) against ωB97M-V": {"on_each_member's_sign": {"agree": 4, "disagree": 0}, "on_each_pair's_order": {"agree": 6, "disagree": 0}, "mean_difference": -0.05, "mean_absolute_difference_as_percent_of_the_mean_size": 4.0, "mean_absolute_difference_in_changes_between_members_as_percent_of_their_mean_size": 11.3}, "r²SCAN-D4 against ωB97M-V": {"on_each_member's_sign": {"agree": 4, "disagree": 0}, "on_each_pair's_order": {"agree": 6, "disagree": 0}, "mean_difference": -0.0525, "mean_absolute_difference_as_percent_of_the_mean_size": 7.7, "mean_absolute_difference_in_changes_between_members_as_percent_of_their_mean_size": 24.0}, "B2GP-PLYP-D3(BJ) against ωB97M-V": {"on_each_member's_sign": {"agree": 4, "disagree": 0}, "on_each_pair's_order": {"agree": 6, "disagree": 0}, "mean_difference": 0.313, "mean_absolute_difference_as_percent_of_the_mean_size": 14.8, "mean_absolute_difference_in_changes_between_members_as_percent_of_their_mean_size": 30.7}}}, {"quantity": "the threshold at 0 K of dissociative ionisation, in eV", "methods_and_checks": ["A threshold is the least energy that an electron has to bring for the parts at rest, with no barrier or resonance calculated, and a negative one means that the step gives out energy. Single points in PySCF, in a triple-zeta basis with diffuse functions (quadruple zeta for CCSD(T)), on ωB97X-D3(BJ) structures, with a shared spin–orbit shift and, unless the value is vertical, zero-point energy. A member may never have been made. Each ion has the lowest form that any start reached. Other isomers weren't searched for, and may lie lower. The check that follows covers only the members that are marked as within it. On 16 measured thresholds of dissociative ionisation (of halomethanes, three hydrides and three carbonyls), ωB97M-V is off by a mean of 0.25 eV (2.1%), which passes the limit of 3% that was set beforehand, as do its trends."], "members": [{"member": "e⁻ + TiCp2Me2 → TiCpMe2⁺ + Cp + 2 e⁻", "ωB97M-V": 9.83, "PBE0-D3(BJ)": 9.71, "r²SCAN-D4": 9.64, "B2GP-PLYP-D3(BJ)": 10.11}, {"member": "e⁻ + ZrCp2Me2 → ZrCpMe2⁺ + Cp + 2 e⁻", "ωB97M-V": 10.28, "PBE0-D3(BJ)": 10.07, "r²SCAN-D4": 9.99, "B2GP-PLYP-D3(BJ)": 10.44}, {"member": "e⁻ + HfCp2Me2 → HfCpMe2⁺ + Cp + 2 e⁻", "ωB97M-V": 10.46, "PBE0-D3(BJ)": 10.25, "r²SCAN-D4": 10.22, "B2GP-PLYP-D3(BJ)": 10.61}, {"member": "e⁻ + MoCp2Me2 → MoCpMe2⁺ + Cp + 2 e⁻", "note": "The singlet of MoCpMe2⁺ lies too close to its triplet to be sure of its spin.", "ωB97M-V": 9.87, "PBE0-D3(BJ)": 9.67, "r²SCAN-D4": 9.48, "B2GP-PLYP-D3(BJ)": 10.35}], "agreement": {"margin": 0.05, "all methods": {"on_each_member's_sign": {"agree": 4, "disagree": 0}, "on_each_pair's_order": {"agree": 5, "disagree": 1}}, "PBE0-D3(BJ) against ωB97M-V": {"on_each_member's_sign": {"agree": 4, "disagree": 0}, "on_each_pair's_order": {"agree": 5, "disagree": 0, "too_close_to_tell": 1}, "mean_difference": -0.185, "mean_absolute_difference_as_percent_of_the_mean_size": 1.8, "mean_absolute_difference_in_changes_between_members_as_percent_of_their_mean_size": 12.2}, "r²SCAN-D4 against ωB97M-V": {"on_each_member's_sign": {"agree": 4, "disagree": 0}, "on_each_pair's_order": {"agree": 5, "disagree": 0, "too_close_to_tell": 1}, "mean_difference": -0.277, "mean_absolute_difference_as_percent_of_the_mean_size": 2.7, "mean_absolute_difference_in_changes_between_members_as_percent_of_their_mean_size": 28.3}, "B2GP-PLYP-D3(BJ) against ωB97M-V": {"on_each_member's_sign": {"agree": 4, "disagree": 0}, "on_each_pair's_order": {"agree": 5, "disagree": 0, "too_close_to_tell": 1}, "mean_difference": 0.267, "mean_absolute_difference_as_percent_of_the_mean_size": 2.6, "mean_absolute_difference_in_changes_between_members_as_percent_of_their_mean_size": 48.3}}}, {"quantity": "the threshold at 0 K of dissociative attachment, with the electron on what remains, in eV", "methods_and_checks": ["A threshold is the least energy that an electron has to bring for the parts at rest, with no barrier or resonance calculated, and a negative one means that the step gives out energy. Single points in PySCF, in a triple-zeta basis with diffuse functions (quadruple zeta for CCSD(T)), on ωB97X-D3(BJ) structures, with a shared spin–orbit shift and, unless the value is vertical, zero-point energy. A member may never have been made. Each ion has the lowest form that any start reached. Other isomers weren't searched for, and may lie lower. Thresholds of attachment aren't checked against measurements."], "members": [{"member": "e⁻ + TiCp2Me2 → TiCpMe2⁻ + Cp", "ωB97M-V": 2.43, "PBE0-D3(BJ)": 2.49, "r²SCAN-D4": 2.6, "B2GP-PLYP-D3(BJ)": 3.12}, {"member": "e⁻ + ZrCp2Me2 → ZrCpMe2⁻ + Cp", "note": "The methods disagree on the spin of ZrCpMe2⁻: the triplet is lower in PBE0-D3(BJ) and r²SCAN-D4, by up to 0.16 eV. The relaxed ZrCpMe2⁻ is taken as the singlet in every method.", "ωB97M-V": 4.05, "PBE0-D3(BJ)": 3.99, "r²SCAN-D4": 3.87, "B2GP-PLYP-D3(BJ)": 4.17}, {"member": "e⁻ + HfCp2Me2 → HfCpMe2⁻ + Cp", "ωB97M-V": 4.28, "PBE0-D3(BJ)": 4.11, "r²SCAN-D4": 4.01, "B2GP-PLYP-D3(BJ)": 4.3}, {"member": "e⁻ + MoCp2Me2 → MoCpMe2⁻ + Cp", "note": "The quintet of MoCpMe2⁻ lies too close to its triplet to be sure of its spin. ", "ωB97M-V": 2.77, "PBE0-D3(BJ)": 2.86, "r²SCAN-D4": 2.76, "B2GP-PLYP-D3(BJ)": 3.36}], "agreement": {"margin": 0.05, "all methods": {"on_each_member's_sign": {"agree": 4, "disagree": 0}, "on_each_pair's_order": {"agree": 6, "disagree": 0}}, "PBE0-D3(BJ) against ωB97M-V": {"on_each_member's_sign": {"agree": 4, "disagree": 0}, "on_each_pair's_order": {"agree": 6, "disagree": 0}, "mean_difference": -0.02, "mean_absolute_difference_as_percent_of_the_mean_size": 2.8, "mean_absolute_difference_in_changes_between_members_as_percent_of_their_mean_size": 13.2}, "r²SCAN-D4 against ωB97M-V": {"on_each_member's_sign": {"agree": 4, "disagree": 0}, "on_each_pair's_order": {"agree": 6, "disagree": 0}, "mean_difference": -0.0725, "mean_absolute_difference_as_percent_of_the_mean_size": 4.7, "mean_absolute_difference_in_changes_between_members_as_percent_of_their_mean_size": 21.8}, "B2GP-PLYP-D3(BJ) against ωB97M-V": {"on_each_member's_sign": {"agree": 4, "disagree": 0}, "on_each_pair's_order": {"agree": 6, "disagree": 0}, "mean_difference": 0.355, "mean_absolute_difference_as_percent_of_the_mean_size": 10.5, "mean_absolute_difference_in_changes_between_members_as_percent_of_their_mean_size": 36.3}}}]}